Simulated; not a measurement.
{"formula": "Co2MnSn", "space_group": "Fm-3m", "property": "Bader charges", "method": {"name": "r²SCAN, with Bader's analysis of the density", "program": "our DFT code", "known_error": "In our tests on over 100 crystals, our DFT code's and VASP's mean charges of an element differed by 0.01 e in the median, and by about 0.3 e at most, in perchlorates, where our DFT code's match a calculation with all the electrons."}, "notes": ["A Bader charge is not an oxidation state: in a salt it's usually smaller, and in an alloy it also counts how the atoms share the space.", "Our own script averages the atoms' charges, and gives any maximum of the density on a bond between two like atoms of a non-metal or metalloid to those atoms.", "Electrons between the atoms, as in an electride, count as an atom's unless the density has a maximum there.", "The values leave out spin–orbit coupling.", "The remaining notes are on the crystal's structure and ground state.", "A non-collinear magnetic order, of which none was calculated, may be lower.", "r²SCAN can give a metal moments that are too large, or that the real one lacks, and can choose the wrong order."], "structure": {"cell": {"a": 5.951}, "sites": [["Co", "8c", 0.25, 0.25, 0.25], ["Mn", "4a", 0, 0, 0], ["Sn", "4b", 0.5, 0.5, 0.5]], "relaxed_in": "r²SCAN", "starting_structure": "a measured one from the Crystallography Open Database"}, "values": {"mean_charges_e": {"Co": -0.4, "Mn": 0.56, "Sn": 0.25}, "mean_basin_volumes_Å3": {"Co": 12.8, "Mn": 11.1, "Sn": 16.0}}, "ground_state": {"method": "r²SCAN", "program": "our DFT code", "energy_above_hull_meV_per_atom": 0, "magnetic_order": "ferromagnetic"}, "run_times": {"this_property": ["Our DFT code, r²SCAN single point with Bader charges (4 atoms, 16×16×16 k-mesh, spin-polarised): 41 s on 4 vCPUs (Intel Xeon)."]}}